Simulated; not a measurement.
{"material": "amorphous SiZrO₄ on monolayer MoTe₂", "family": "amorphous insulators on monolayer channels", "design": {"channel": "MoTe2", "host": "Zr", "guest": "Si", "share": 0.5, "nitrogen": 0}, "what": "one periodic stack of amorphous SiZrO₄ and monolayer MoTe₂, with two interfaces", "formula": "Mo12Zr24H8O100Si24Te24", "method": "A stack is periodic, with one perfect trigonal prismatic sheet of 12 formula units between the two faces of a film of the insulator. The film was melted and quenched alone by the learned potential PET-MAD, with every mass set to 25 u, and four hydrogens on each face, which extra anions balance (two H₂O in an oxide). Restraints kept it within 21 Å, the anions apart, and each hydrogen on an anion near its face. That potential, with D3's dispersion, laid the sheet on the film and set the stack's height. Then r²SCAN+rVV10 relaxed its atoms for up to about eight steps at Γ, and r²SCAN at one other k-point lined up the sheet and the film's middle by the potentials at their atoms. The insulator's edges are medians over 6 cells of the glass alone, which PET-MAD quenched and r²SCAN relaxed. They are from PBE0 with 1/ε∞ of exact exchange, in one snapshot of PET-MAD's zero-point and 300 K vibrations. The sheet is cut from the 2H crystal, as r²SCAN+rVV10 relaxes that. Its edges are the free sheet's in HSE06, each moved as spin–orbit coupling moves r²SCAN's. The code is our DFT code, but for the crystal, the spin–orbit shifts and the glass's ε∞, which are VASP's.", "check_against_measurements": {"summary": "This method failed its check, against 20 barriers for holes by photoemission on MoS₂ and WS₂ of one or more layers. A change of insulator was 1.31 eV off (root mean square), where 0.5 was allowed and predicting no change gives 1.28. The values were 1.0 eV off, and the worst, one each of TiO₂ and ZnO, 2.5 eV. Three changes of channel on silica were 0.95 eV off, against 0.57. Six conduction edges by internal photoemission were from 0.4 eV too low to 1.4 eV too high. These figures are from before hydrogen was tethered to the anions in the melt. The channel's gap, which the barrier for electrons subtracts, is unchecked, as are the density, the permittivity and the bonds.", "properties": {}}, "caveats": ["The barriers rest on the dipoles of the film's faces, which the potential and the assumed amount of hydrogen set, and the standard errors leave that out. The potential feels no long-range field, and nothing keeps a film unpolarised. So a stack's barriers are for the film's middle, between faces whose own can differ by 2 eV. An insulator that is grown on a sheet may meet it quite differently, and its screening of the sheet's gap isn't included.", "A stack has a gap if r²SCAN gives it over 0.3 eV at its one k-point. The others are averaged in, and the mean is unsound if they are the majority.", "By our own rule, a cell is partly crystallised if its cations' strongest Bragg peak is over half a perfect crystal's. Glassy ones have 0.15 to 0.4 of it, and some lie between.", "The hybrid's gaps of these glasses can miss those of real films by about 2 eV either way. Silica's is 9.9 eV against a measured 8.9 (Afanas'ev and Stesmans, 2000).", "The quick quench leaves defects in some films, such as molecules of water, or silicon with under four anions."], "against_photoemission": "This very pair wasn't compared. In the check's SiO₂ on multilayer MoTe₂, the insulator's conduction edge over the channel's valence edge is 0.28 eV below one group's measured value. This design may miss by another amount.", "this_stack": {"electron_barrier_ev": 1.777, "hole_barrier_ev": 4.157, "r2scan_gap_at_one_k_point_ev": 1.522}, "mean_of_all_stacks": {"electron_barrier_ev": 1.732, "hole_barrier_ev": 4.203, "percent_with_a_gap": 100.0}, "partly_crystallised": false, "strongest_bragg_peak_of_the_cations": 0.146, "closest_pair_across_without_hydrogen": {"atoms": "Te–O", "angstrom": 3.16}, "hydrogens_on_no_anion": 0, "oxygens_with_two_or_more_hydrogens": 0, "silicons_with_under_four_anions": 0, "quench_ps": 14.1, "structure_from_learned_potential": {"lattice_angstrom": [[12.271, 0.0, 0.0], [-6.135, 10.627, 0.0], [0.0, 0.0, 26.47]], "sites_fractional": [["Mo", 0.1796, 0.6727, 0.0742], ["Te", 0.847, 0.3389, 0.0053], ["Te", 0.8445, 0.3384, 0.1413], ["Mo", 0.3467, 0.0062, 0.0735], ["Te", 0.0133, 0.6723, 0.0058], ["Te", 0.0117, 0.6717, 0.1413], ["Mo", 0.1786, 0.172, 0.0748], ["Te", 0.8463, 0.8392, 0.0063], ["Te", 0.8468, 0.839, 0.1417], ["Mo", 0.3451, 0.5051, 0.0755], ["Te", 0.0124, 0.1722, 0.0064], ["Te", 0.0121, 0.1721, 0.1423], ["Mo", 0.5129, 0.8398, 0.0743], ["Te", 0.1793, 0.505, 0.0071], ["Te", 0.1785, 0.5058, 0.1424], ["Mo", 0.5131, 0.3389, 0.0738], ["Te", 0.1798, 0.0066, 0.0061], ["Te", 0.1798, 0.0053, 0.1416], ["Mo", 0.6805, 0.6717, 0.0744], ["Te", 0.3444, 0.3391, 0.0078], ["Te", 0.3468, 0.3378, 0.1426], ["Mo", 0.8459, 0.0057, 0.0743], ["Te", 0.5126, 0.671, 0.0076], ["Te", 0.5138, 0.673, 0.1422], ["Mo", 0.6802, 0.172, 0.0729], ["Te", 0.346, 0.8384, 0.0059], ["Te", 0.3462, 0.84, 0.1418], ["Mo", 0.8452, 0.5051, 0.0734], ["Te", 0.5128, 0.1723, 0.0055], ["Te", 0.5153, 0.1727, 0.1404], ["Mo", 0.0133, 0.8393, 0.0737], ["Te", 0.6786, 0.5052, 0.0054], ["Te", 0.6793, 0.5045, 0.1418], ["Mo", 0.0124, 0.3387, 0.0745], ["Te", 0.6792, 0.0041, 0.0056], ["Te", 0.6793, 0.0066, 0.1418], ["O", 0.7507, 0.7525, 0.4309], ["O", 0.7826, 0.5625, 0.4916], ["Zr", 0.3358, 0.8261, 0.5805], ["O", 0.2109, 0.0931, 0.4528], ["Zr", 0.4991, 0.7227, 0.7971], ["Zr", 0.7174, 0.3866, 0.5461], ["Si", 0.8738, 0.6084, 0.6467], ["O", 0.5209, 0.7795, 0.3377], ["O", 0.6902, 0.7976, 0.7325], ["Zr", 0.1716, 0.9894, 0.777], ["O", 0.6087, 0.1592, 0.396], ["Si", 0.5703, 0.1883, 0.4508], ["O", 0.4413, 0.1981, 0.7082], ["O", 0.9425, 0.051, 0.4831], ["O", 0.4827, 0.029, 0.8402], ["O", 0.4798, 0.3434, 0.3037], ["Si", 0.7185, 0.6408, 0.8378], ["O", 0.5452, 0.0693, 0.6676], ["O", 0.0618, 0.4659, 0.8129], ["O", 0.1161, 0.128, 0.8906], ["O", 0.4398, 0.6483, 0.7273], ["O", 0.1236, 0.2245, 0.4234], ["O", 0.7827, 0.8498, 0.5363], ["O", 0.529, 0.9351, 0.5732], ["O", 0.5285, 0.316, 0.5487], ["O", 0.8142, 0.0798, 0.5627], ["Zr", 0.5809, 0.6996, 0.3879], ["O", 0.0276, 0.9759, 0.8134], ["O", 0.179, 0.2378, 0.3251], ["O", 0.615, 0.3928, 0.389], ["O", 0.2244, 0.6891, 0.4182], ["O", 0.261, 0.3977, 0.7174], ["Si", 0.6132, 0.1491, 0.8206], ["O", 0.0844, 0.9266, 0.3412], ["O", 0.6324, 0.8844, 0.8259], ["O", 0.4538, 0.6695, 0.8816], ["O", 0.3131, 0.1603, 0.8066], ["Zr", 0.157, 0.9269, 0.4818], ["Zr", 0.2865, 0.2696, 0.8677], ["O", 0.2389, 0.5079, 0.549], ["O", 0.0159, 0.3631, 0.7258], ["O", 0.1099, 0.8498, 0.7269], ["Si", 0.0031, 0.3009, 0.6705], ["O", 0.7682, 0.7405, 0.8838], ["O", 0.9049, 0.4225, 0.5363], ["Zr", 0.91, 0.2874, 0.5662], ["O", 0.8941, 0.185, 0.4139], ["O", 0.3463, 0.5364, 0.6373], ["Si", 0.4838, 0.8834, 0.3471], ["Zr", 0.3676, 0.226, 0.512], ["O", 0.0933, 0.0309, 0.6345], ["O", 0.2193, 0.6247, 0.8916], ["O", 0.7269, 0.9775, 0.6668], ["O", 0.5765, 0.1999, 0.2997], ["O", 0.0883, 0.4098, 0.6272], ["O", 0.6169, 0.2707, 0.8462], ["O", 0.2568, 0.8841, 0.6373], ["O", 0.5956, 0.0107, 0.3243], ["O", 0.2965, 0.3398, 0.5166], ["O", 0.2209, 0.848, 0.5377], ["Zr", 0.9569, 0.4868, 0.7571], ["Zr", 0.1303, 0.9196, 0.5949], ["O", 0.8677, 0.027, 0.858], ["O", 0.8656, 0.637, 0.3769], ["O", 0.5306, 0.0666, 0.4864], ["O", 0.9762, 0.018, 0.3868], ["O", 0.5677, 0.4054, 0.7746], ["O", 0.2681, 0.4226, 0.8966], ["O", 0.3783, 0.982, 0.7474], ["Si", 0.7573, 0.0195, 0.8205], ["Zr", 0.2188, 0.3848, 0.3823], ["O", 0.1925, 0.4395, 0.4593], ["Zr", 0.7839, 0.4812, 0.4204], ["O", 0.4511, 0.208, 0.4512], ["O", 0.9266, 0.9687, 0.706], ["O", 0.2486, 0.0624, 0.5468], ["O", 0.4897, 0.4782, 0.6991], ["O", 0.3596, 0.3291, 0.3872], ["O", 0.9886, 0.829, 0.4452], ["O", 0.7117, 0.2266, 0.5769], ["O", 0.3777, 0.7986, 0.8025], ["Si", 0.6666, 0.4012, 0.8141], ["Zr", 0.1595, 0.3849, 0.7824], ["O", 0.0506, 0.2023, 0.6731], ["O", 0.7823, 0.6387, 0.6804], ["Si", 0.5007, 0.4, 0.3611], ["Si", 0.302, 0.5595, 0.8783], ["O", 0.8886, 0.4057, 0.4036], ["Si", 0.189, 0.376, 0.5144], ["O", 0.4284, 0.2791, 0.9041], ["Si", 0.2255, 0.5274, 0.6088], ["Si", 0.3839, 0.5214, 0.6941], ["Zr", 0.1981, 0.1129, 0.3776], ["O", 0.0042, 0.7371, 0.6302], ["O", 0.7493, 0.8042, 0.3372], ["O", 0.3815, 0.1517, 0.2407], ["O", 0.2996, 0.5678, 0.8149], ["O", 0.3205, 0.3704, 0.8041], ["O", 0.3611, 0.5645, 0.3917], ["O", 0.2282, 0.6588, 0.6206], ["Zr", 0.1353, 0.7375, 0.6839], ["Zr", 0.6657, 0.6218, 0.7323], ["O", 0.8669, 0.2436, 0.6451], ["Zr", 0.1806, 0.668, 0.8209], ["Zr", 0.8422, 0.7506, 0.4955], ["O", 0.2412, 0.9091, 0.4186], ["Zr", 0.9002, 0.8119, 0.377], ["O", 0.6958, 0.5061, 0.8584], ["O", 0.2295, 0.8742, 0.823], ["O", 0.3653, 0.7564, 0.5152], ["O", 0.0084, 0.8496, 0.5378], ["Si", 0.9131, 0.3021, 0.3767], ["O", 0.1784, 0.1232, 0.725], ["Si", 0.9756, 0.1171, 0.4276], ["O", 0.5893, 0.6252, 0.8113], ["Zr", 0.5334, 0.9083, 0.4882], ["O", 0.3357, 0.8442, 0.3352], ["O", 0.1571, 0.6405, 0.742], ["Zr", 0.3203, 0.6269, 0.4567], ["O", 0.3404, 0.1121, 0.3392], ["O", 0.9477, 0.5611, 0.6872], ["O", 0.7854, 0.4159, 0.7819], ["O", 0.8016, 0.2349, 0.3331], ["Si", 0.7843, 0.9446, 0.7148], ["O", 0.0522, 0.2776, 0.5331], ["O", 0.6079, 0.1577, 0.7597], ["Si", 0.4959, 0.1054, 0.717], ["O", 0.9985, 0.6356, 0.8116], ["Zr", 0.3787, 0.2972, 0.746], ["Si", 0.0165, 0.0844, 0.8443], ["O", 0.7927, 0.515, 0.6034], ["O", 0.4534, 0.8905, 0.41], ["Si", 0.0609, 0.0791, 0.6847], ["O", 0.5135, 0.7321, 0.4547], ["O", 0.0566, 0.368, 0.3556], ["O", 0.0664, 0.2145, 0.8115], ["Si", 0.374, 0.9281, 0.8043], ["O", 0.8006, 0.0382, 0.7621], ["Si", 0.8154, 0.9888, 0.5179], ["O", 0.8024, 0.6692, 0.787], ["O", 0.73, 0.1318, 0.8373], ["O", 0.6929, 0.3147, 0.4723], ["Si", 0.4426, 0.1981, 0.2972], ["O", 0.7092, 0.9737, 0.4778], ["Si", 0.2968, 0.8292, 0.3959], ["Si", 0.65, 0.1583, 0.3387], ["O", 0.5545, 0.5481, 0.3561], ["Zr", 0.6713, 0.0687, 0.619], ["H", 0.3463, 0.0629, 0.2355], ["H", 0.7396, 0.8567, 0.3134], ["H", 0.0974, 0.2073, 0.3102], ["H", 0.1372, 0.8956, 0.3284], ["H", 0.9479, 0.6755, 0.8045], ["H", 0.509, 0.684, 0.91], ["H", 0.4954, 0.2676, 0.8905], ["H", 0.7974, 0.8279, 0.8759]]}, "structure_after_r2scan": {"lattice_angstrom": [[12.271, 0.0, 0.0], [-6.135, 10.627, 0.0], [0.0, 0.0, 26.47]], "sites_fractional": [["Mo", 0.2225, 0.6961, 0.0769], ["Te", 0.8896, 0.3616, 0.0077], ["Te", 0.8866, 0.3609, 0.1448], ["Mo", 0.3885, 0.0275, 0.0762], ["Te", 0.0547, 0.6935, 0.0082], ["Te", 0.0531, 0.694, 0.1438], ["Mo", 0.2212, 0.1952, 0.0772], ["Te", 0.8872, 0.8608, 0.0075], ["Te", 0.8881, 0.8602, 0.1446], ["Mo", 0.3872, 0.5271, 0.0787], ["Te", 0.0533, 0.1946, 0.0097], ["Te", 0.0531, 0.1935, 0.1447], ["Mo", 0.5535, 0.8628, 0.0769], ["Te", 0.2229, 0.5284, 0.0107], ["Te", 0.2201, 0.5286, 0.1458], ["Mo", 0.5538, 0.3615, 0.0767], ["Te", 0.2212, 0.0288, 0.0084], ["Te", 0.2186, 0.0245, 0.1429], ["Mo", 0.7234, 0.6947, 0.0765], ["Te", 0.3869, 0.3634, 0.0103], ["Te", 0.3877, 0.3601, 0.1461], ["Mo", 0.8863, 0.0253, 0.0766], ["Te", 0.5537, 0.694, 0.0109], ["Te", 0.5568, 0.6964, 0.1448], ["Mo", 0.7237, 0.1952, 0.0756], ["Te", 0.3876, 0.8613, 0.0081], ["Te", 0.3878, 0.8626, 0.1452], ["Mo", 0.8869, 0.5262, 0.076], ["Te", 0.5555, 0.1954, 0.0083], ["Te", 0.5575, 0.1947, 0.1434], ["Mo", 0.0522, 0.8598, 0.0755], ["Te", 0.7203, 0.5267, 0.0081], ["Te", 0.7213, 0.5272, 0.1445], ["Mo", 0.0536, 0.3618, 0.0773], ["Te", 0.7207, 0.0266, 0.0081], ["Te", 0.7213, 0.0286, 0.1445], ["O", 0.7521, 0.7613, 0.4292], ["O", 0.7795, 0.5645, 0.4894], ["Zr", 0.3291, 0.8205, 0.5784], ["O", 0.2045, 0.0939, 0.4543], ["Zr", 0.4673, 0.6943, 0.8052], ["Zr", 0.7141, 0.3889, 0.5435], ["Si", 0.8721, 0.6049, 0.6455], ["O", 0.5182, 0.7839, 0.3357], ["O", 0.6848, 0.7891, 0.7207], ["Zr", 0.1514, 0.976, 0.777], ["O", 0.6045, 0.1616, 0.3941], ["Si", 0.5656, 0.1907, 0.4486], ["O", 0.4151, 0.1748, 0.7104], ["O", 0.9391, 0.0519, 0.4823], ["O", 0.4645, 0.0188, 0.8397], ["O", 0.4795, 0.351, 0.3043], ["Si", 0.7048, 0.6311, 0.8378], ["O", 0.5375, 0.068, 0.6665], ["O", 0.0394, 0.452, 0.8121], ["O", 0.0923, 0.1044, 0.8876], ["O", 0.4203, 0.6393, 0.733], ["O", 0.1228, 0.2287, 0.4238], ["O", 0.7765, 0.8509, 0.5345], ["O", 0.5219, 0.9344, 0.5706], ["O", 0.5257, 0.3177, 0.547], ["O", 0.8093, 0.0819, 0.5605], ["Zr", 0.5839, 0.7089, 0.3861], ["O", 0.0018, 0.9568, 0.8096], ["O", 0.1785, 0.2361, 0.325], ["O", 0.6137, 0.3947, 0.3886], ["O", 0.2153, 0.6962, 0.4143], ["O", 0.2482, 0.3891, 0.7216], ["Si", 0.5987, 0.1353, 0.821], ["O", 0.0833, 0.93, 0.3386], ["O", 0.6083, 0.8612, 0.8241], ["O", 0.4232, 0.6352, 0.8874], ["O", 0.2925, 0.1403, 0.808], ["Zr", 0.1531, 0.9265, 0.4815], ["Zr", 0.2654, 0.2469, 0.8714], ["O", 0.2373, 0.5061, 0.5517], ["O", 0.0009, 0.354, 0.7253], ["O", 0.1031, 0.8449, 0.724], ["Si", 0.9926, 0.2968, 0.6694], ["O", 0.7488, 0.7272, 0.8846], ["O", 0.9019, 0.4225, 0.5332], ["Zr", 0.9063, 0.2883, 0.5643], ["O", 0.891, 0.1838, 0.4125], ["O", 0.3357, 0.5281, 0.6419], ["Si", 0.4793, 0.8868, 0.3443], ["Zr", 0.3629, 0.2247, 0.5114], ["O", 0.0934, 0.0324, 0.6336], ["O", 0.1887, 0.6025, 0.8935], ["O", 0.7194, 0.9789, 0.6631], ["O", 0.577, 0.2089, 0.2981], ["O", 0.0793, 0.408, 0.6273], ["O", 0.6172, 0.2609, 0.8486], ["O", 0.2533, 0.8794, 0.6359], ["O", 0.5908, 0.0149, 0.3223], ["O", 0.2929, 0.3394, 0.5169], ["O", 0.2103, 0.8414, 0.537], ["Zr", 0.9413, 0.4789, 0.756], ["Zr", 0.1271, 0.9175, 0.595], ["O", 0.8424, 0.0005, 0.8568], ["O", 0.8632, 0.6393, 0.3755], ["O", 0.5255, 0.0684, 0.4842], ["O", 0.9793, 0.0202, 0.3872], ["O", 0.5369, 0.3723, 0.7809], ["O", 0.2293, 0.3914, 0.8976], ["O", 0.3726, 0.9581, 0.7457], ["Si", 0.7344, 0.9958, 0.819], ["Zr", 0.2157, 0.3845, 0.3803], ["O", 0.1974, 0.4474, 0.4592], ["Zr", 0.7838, 0.484, 0.4186], ["O", 0.4455, 0.2095, 0.4493], ["O", 0.9179, 0.9685, 0.7021], ["O", 0.249, 0.0598, 0.5467], ["O", 0.4804, 0.4747, 0.7042], ["O", 0.3579, 0.3315, 0.3879], ["O", 0.9865, 0.8268, 0.4442], ["O", 0.7069, 0.229, 0.5746], ["O", 0.3555, 0.7807, 0.8099], ["Si", 0.6514, 0.3862, 0.8153], ["Zr", 0.1357, 0.3653, 0.7846], ["O", 0.045, 0.2018, 0.6704], ["O", 0.7776, 0.6271, 0.6806], ["Si", 0.4993, 0.4037, 0.3619], ["Si", 0.2681, 0.532, 0.8833], ["O", 0.8871, 0.4055, 0.403], ["Si", 0.1888, 0.3804, 0.5139], ["O", 0.4073, 0.2519, 0.9054], ["Si", 0.2198, 0.5229, 0.6109], ["Si", 0.3711, 0.5132, 0.6994], ["Zr", 0.2004, 0.114, 0.3781], ["O", 0.0019, 0.7352, 0.63], ["O", 0.7503, 0.8084, 0.3356], ["O", 0.3848, 0.1672, 0.2387], ["O", 0.2731, 0.5449, 0.8194], ["O", 0.2922, 0.3453, 0.8077], ["O", 0.3518, 0.5673, 0.3867], ["O", 0.2248, 0.6559, 0.6216], ["Zr", 0.1331, 0.7319, 0.6836], ["Zr", 0.6615, 0.6223, 0.7306], ["O", 0.8575, 0.2409, 0.6432], ["Zr", 0.1585, 0.6542, 0.8239], ["Zr", 0.8396, 0.7532, 0.4944], ["O", 0.24, 0.9205, 0.4155], ["Zr", 0.9015, 0.8156, 0.375], ["O", 0.6841, 0.4966, 0.8571], ["O", 0.2121, 0.8641, 0.8212], ["O", 0.3588, 0.7571, 0.5115], ["O", 0.0043, 0.8539, 0.5373], ["Si", 0.9097, 0.3012, 0.3755], ["O", 0.163, 0.1168, 0.7263], ["Si", 0.9755, 0.1194, 0.427], ["O", 0.5761, 0.6125, 0.8091], ["Zr", 0.5286, 0.9107, 0.4863], ["O", 0.332, 0.8497, 0.3321], ["O", 0.1434, 0.6329, 0.7441], ["Zr", 0.3157, 0.6339, 0.4501], ["O", 0.3406, 0.1169, 0.3372], ["O", 0.9461, 0.5546, 0.6843], ["O", 0.7671, 0.4116, 0.7779], ["O", 0.7986, 0.2363, 0.3319], ["Si", 0.7742, 0.9391, 0.7098], ["O", 0.049, 0.2819, 0.5299], ["O", 0.5928, 0.1489, 0.7603], ["Si", 0.4813, 0.0911, 0.7173], ["O", 0.9798, 0.6255, 0.8111], ["Zr", 0.3621, 0.2816, 0.7495], ["Si", 0.9914, 0.064, 0.8421], ["O", 0.7927, 0.5167, 0.6005], ["O", 0.4465, 0.8918, 0.4076], ["Si", 0.0542, 0.0782, 0.683], ["O", 0.5093, 0.7362, 0.4513], ["O", 0.053, 0.366, 0.3545], ["O", 0.0315, 0.1924, 0.8095], ["Si", 0.3572, 0.9129, 0.8047], ["O", 0.778, 0.0169, 0.7606], ["Si", 0.8105, 0.9902, 0.516], ["O", 0.7919, 0.6666, 0.7873], ["O", 0.7108, 0.1097, 0.836], ["O", 0.6888, 0.3159, 0.4704], ["Si", 0.4426, 0.2062, 0.2954], ["O", 0.705, 0.9763, 0.4758], ["Si", 0.2915, 0.8367, 0.3924], ["Si", 0.6466, 0.1624, 0.3367], ["O", 0.5537, 0.5525, 0.3589], ["Zr", 0.663, 0.0709, 0.6166], ["H", 0.3138, 0.084, 0.2341], ["H", 0.7374, 0.8438, 0.3053], ["H", 0.0986, 0.204, 0.3081], ["H", 0.134, 0.9009, 0.3219], ["H", 0.9287, 0.6652, 0.804], ["H", 0.4733, 0.6613, 0.9183], ["H", 0.4766, 0.2408, 0.8948], ["H", 0.7777, 0.8154, 0.8786]]}, "definitions": "The barrier for holes is the channel's valence edge less the insulator's, and that for electrons is the insulator's conduction edge less the channel's. By our own rule, the glass's valence edge passes over one filled level for every 20 anions, which in oxides usually puts it 0.2 to 0.7 eV under the highest, and with nitrogen can put it further. Its conduction edge passes over up to as many empty levels that are spread over fewer than ten atoms.", "run_times": ["r²SCAN and HSE06 on the channel in our DFT code, 2 runs (3 to 12 atoms): 17 to 235 s each on 16 vCPUs (AMD EPYC, Intel Xeon).", "melt, quench and vibrations of the glass with PET-MAD, 6 runs (108 atoms): 3,154 to 3,234 s each on 4 vCPUs (AMD EPYC).", "r²SCAN relaxation of the glass in our DFT code, 6 runs (108 atoms): 109 to 678 s each on 16 vCPUs (AMD EPYC, Intel Xeon).", "levels of the glass in our DFT code, once with HSE06 and twice with dielectric-dependent PBE0, 6 runs (108 atoms): 219 to 726 s each on 16 vCPUs (AMD EPYC, Intel Xeon).", "melt and quench of the film with PET-MAD, 16 runs (156 atoms): 1,976 to 2,989 s each on 4 vCPUs (AMD EPYC).", "relaxation of the sheet on the film with PET-MAD and D3, 16 runs (192 atoms): 530 to 849 s each on 4 vCPUs (AMD EPYC).", "r²SCAN+rVV10 relaxation of the stack in our DFT code, 16 runs (192 atoms): 101 to 195 s each on 16 vCPUs (AMD EPYC, Intel Xeon)."]}